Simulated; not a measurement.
{"formula": "CsNa2Cd2Cl7", "space_group": "I4/mmm", "property": "band gap", "method": {"name": "HSE06, without phonons or spin–orbit coupling, but for the values that name the coupling", "program": "dft", "known_error": "In our tests on 31 oxides and halides of Zn, Cd, Ga, In, Ge, Sn or Sb, HSE06's gap was nearly always narrower than the measured one, by 0.55 eV on average."}, "notes": ["Coordinates of k are in the reciprocal axes of the conventional cell."], "structure": {"cell": {"a": 5.35, "c": 21.428}, "sites": [["Cs", "2a", 0, 0, 0], ["Na", "4d", 0, 0.5, 0.25], ["Cd", "4e", 0, 0, 0.3806], ["Cl", "2b", 0, 0, 0.5], ["Cl", "4e", 0, 0, 0.2603], ["Cl", "8g", 0, 0.5, 0.1195]], "relaxed_in": "r²SCAN+rVV10", "starting_structure": "a calculated one from the Alexandria database"}, "values": {"band_gap_eV": 3.81, "gap_type": "indirect", "valence_top_at": "zone-boundary point k = (0.5, 0.5, 0.5)", "conduction_bottom_at": "Γ", "least_direct_gap_eV": 4.25, "least_direct_gap_at": "Γ", "band_gap_with_spin_orbit_eV": 3.81}, "ground_state": {"method": "r²SCAN+rVV10", "program": "dft", "energy_above_hull_meV_per_atom": 18, "band_gap_eV": 3.12, "magnetic_order": "none"}, "notes_on_the_results": {"notes": ["Spin–orbit coupling doesn't change the gap in r²SCAN on this structure, and so is taken not to change HSE06's."]}, "run_times": {"this_property": ["HSE06 single point with band energies (12 atoms, 25 k-points, bands at 6 k-points): 19 s on 16 vCPUs (Intel Xeon).", "r²SCAN single point, 2 runs (12 atoms): 10 s (36 k-points) and 15 s (147 k-points) on 4 vCPUs (Intel Xeon).", "r²SCAN single point with band energies, 2 runs (12 atoms, 36 k-points): 13 s (bands at 27 k-points) and 17 s (bands at 50 k-points) on 4 vCPUs (Intel Xeon).", "r²SCAN+SOC single point with band energies (12 atoms, 36 k-points, with a search for the band edges over many further k-points): 10 s on 16 vCPUs (Intel Xeon).", "Together these used 11 vCPU-minutes.", "Of these, the runs added for a study of the band edges with spin–orbit coupling (methods run: r²SCAN, r²SCAN+SOC) used 6.3 vCPU-minutes.", "A calculation may also rest on runs that weren't added for it."]}}